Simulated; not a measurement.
{"formula": "YMg4Ag5", "space_group": "P4/mmm", "property": "electric field gradients and quadrupole couplings", "method": {"name": "r²SCAN", "program": "dft", "known_error": "In our tests on 74 crystals, 83 quadrupole couplings of various elements lay typically 10% from the measured ones, and within 25% four times in five, though small ones can be far off."}, "notes": ["The gradients are for atoms at rest. Vzz is the tensor's principal value of largest size. A coupling is the size of eQVzz/h, for the isotope's tabulated quadrupole moment Q (Stone, IAEA, INDC(NDS)-0833, 2021). A site's number counts its element's sites in the structure's order."], "caution": "Some of these results are doubtful; see the notes after them.", "structure": {"cell": {"a": 3.363, "c": 16.986}, "sites": [["Y", "1a", 0, 0, 0], ["Mg", "2g", 0, 0, 0.2131], ["Mg", "2g", 0, 0, 0.4051], ["Ag", "1d", 0.5, 0.5, 0.5], ["Ag", "2h", 0.5, 0.5, 0.1194], ["Ag", "2h", 0.5, 0.5, 0.3101]], "relaxed_in": "r²SCAN", "starting_structure": "a calculated one from the Alexandria database"}, "values": {"sites": {"Y": {"Vzz_1e21_V_per_m2": -4.01, "asymmetry": 0.0}, "Mg1": {"Vzz_1e21_V_per_m2": 0.04}, "Mg2": {"Vzz_1e21_V_per_m2": 0.03}, "Ag1": {"Vzz_1e21_V_per_m2": -1.05, "asymmetry": 0.0}, "Ag2": {"Vzz_1e21_V_per_m2": -2.49, "asymmetry": 0.0}, "Ag3": {"Vzz_1e21_V_per_m2": -1.37, "asymmetry": 0.0}}}, "ground_state": {"method": "r²SCAN", "program": "dft", "energy_above_hull_meV_per_atom": 25, "magnetic_order": "none"}, "notes_on_the_results": {"notes": ["At Mg1, a coarser mesh of k-points changes the gradient by 46%.", "At Mg2, a coarser mesh of k-points changes the gradient by 87%.", "At Y, Ag1, Ag2 and Ag3, a coarser mesh of k-points may change the gradient by up to a quarter, or by 0.04 × 10²¹ V/m² where it is small.", "At Mg1 the asymmetry comes out as 0.00, with Vzz along c, and 25Mg's coupling and highest NQR line as 0.174 and 0.052 MHz. Only Vzz is given as a value, and it shows only that the gradient is near zero, since in a metal so small a one may be mostly the k-mesh's noise.", "At Mg2 the asymmetry comes out as 0.00, with Vzz along c, and 25Mg's coupling and highest NQR line as 0.15 and 0.045 MHz. Only Vzz is given as a value, and it shows only that the gradient is near zero, since in a metal so small a one may be mostly the k-mesh's noise."]}, "run_times": {"this_property": ["r²SCAN single point with electric field gradients (10 atoms, 2,028 k-points): 15 s on 16 vCPUs (AMD EPYC).", "r²SCAN single point with electric field gradients (10 atoms, 968 k-points): 34 s on 4 vCPUs (AMD EPYC).", "Together these used 6.3 vCPU-minutes."]}}